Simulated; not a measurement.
{"formula": "Au3Bi", "space_group": "R-3m", "property": "relaxed structure and formation energy", "method": {"name": "r²SCAN", "program": "dft", "known_error": "On compounds other than oxides and halides in our tests, it missed measured formation enthalpies by 0.06 eV per atom and volumes by 1.6% on average. Its competing phases and elements may have used any of our builds. Put on one zero, their energies agreed within 0.13 meV per atom in nine of ten, but about one magnetic run in fifty ended in another state."}, "notes": ["The hull is built from a list of measured and predicted phases of these elements, in the same method. Most of those were relaxed by a learned potential and then loosely by DFT, which in a few left the potential's cell as it was.", "In our tests the cohesive energies of 22 transition metals missed by 0.4 eV per atom on average, and a compound carries its elements' errors in proportion.", "The states at the Fermi level are averaged over about 0.1 eV.", "A label such as Au1 counts that element's sites, in the structure's order.", "The formation energy is relative to fcc Au and rhombohedral Bi."], "structure": {"cell": {"a": 5.704, "c": 26.973}, "sites": [["Au", "3a", 0, 0, 0], ["Au", "6c", 0, 0, 0.1664], ["Au", "18h", 0.1647, 0.8353, 0.7491], ["Bi", "3b", 0, 0, 0.5], ["Bi", "6c", 0, 0, 0.3549]], "relaxed_in": "r²SCAN", "before_relaxation": {"source": "a calculated one from the Alexandria database", "space_group": "R-3m", "cell": {"a": 5.721, "c": 27.518}, "sites": [["Au", "3a", 0, 0, 0], ["Au", "6c", 0, 0, 0.1665], ["Au", "18h", 0.1648, 0.8352, 0.749], ["Bi", "3b", 0, 0, 0.5], ["Bi", "6c", 0, 0, 0.3564]]}}, "values": {"formation_energy_eV_per_atom": 0.051, "energy_above_hull_meV_per_atom": 57, "cohesive_energy_eV_per_atom": 3.09, "band_gap_eV": 0.0, "states_at_fermi_level_per_eV_per_atom": 0.37, "unenhanced_sommerfeld_coefficient_mJ_per_K2_per_mol_of_atoms": 0.86, "density_g_per_cm3": 15.73, "volume_Å3_per_atom": 21.11, "magnetic_order": "none", "formation_energy_with_spin_orbit_eV_per_atom": 0.074, "band_gap_with_spin_orbit_eV": 0.0, "states_at_fermi_level_with_spin_orbit_per_eV_per_atom": 0.38, "dimensions_of_bonding": 3, "is_polar": false, "nearest_neighbours_Å": {"Au–Au": 2.78, "Au–Bi": 3.24}, "neighbours": {"Au1": "6 Au at 2.78 Å and 6 Bi at 3.34 Å [icosahedron]", "Au2": "9 Au (3 at 2.80, 3 at 2.81 and 3 at 3.29 Å) and 3 Bi at 3.29 Å", "Au3": "7 Au at 2.78 to 2.89 Å and 5 Bi (1 at 3.24, 2 at 3.29 and 2 at 3.65 Å) [distorted icosahedron]", "Bi1": "18 Au (6 at 3.29 and 12 at 3.65 Å)", "Bi2": "12 Au (3 at 3.24, 6 at 3.29 and 3 at 3.34 Å) and 3 Bi at 3.49 Å"}, "lowest_mixture_of_other_formulas": [{"formula": "AuBi", "space_group": "P6_3/mmc", "share_of_atoms": 0.5, "formation_energy_eV_per_atom": -0.012, "structure_is_from": "Alexandria"}, {"formula": "Au", "share_of_atoms": 0.5}], "energy_above_that_mixture_meV_per_atom": 57}, "notes_on_the_results": {"notes": ["DFT reaches this structure both by itself and after a learned potential has taken the relaxation's first steps. No distortion of lower symmetry was looked for, except any that an order of spins or orbitals brings, so the crystal may be unstable against one.", "The values with spin–orbit coupling rest on a further run, with no atom moved. All the others leave it out. In our tests on four compounds of Pb, formation energies lay 0.12 eV per atom below measured enthalpies on average without the coupling, and 0.03 below with it. The coupling's change in the states at the Fermi level is only rough, above all near a band's edge, since its tetrahedra aren't corrected for the bands' curvature.", "Another structure of this formula, one from Alexandria in space group C2/m, lies 3 meV per atom above the crystal, which counts as a tie, and has nearly the same volume.", "No lower state came from starting with parallel or opposed spins."]}, "run_times": {"relaxation_and_ground_state": ["The learned potential PET-MAD, first guess at the structure, which DFT may not use (12 atoms): 13 s on 4 vCPUs (AMD EPYC).", "r²SCAN single point, 7 runs (12 atoms): from 14 s (32 k-points, spin-polarised) to 56 s (196 k-points, spin-polarised, light settings) on 4 vCPUs (Intel Xeon), summing to 3.4 min.", "r²SCAN single point, 3 runs (24 atoms, spin-polarised, light settings): from 26 s (98 k-points) to 61 s (100 k-points) on 16 vCPUs (Intel Xeon), summing to 2.5 min.", "r²SCAN relaxation, 3 runs (12 atoms): from 12 s (196 k-points, 4 steps) to 21 s (196 k-points, 7 steps) on 16 vCPUs (Intel Xeon), summing to 47 s.", "r²SCAN relaxation (12 atoms, 64 k-points, 4 steps): 18 s on 4 vCPUs (Intel Xeon).", "r²SCAN single point with band energies (12 atoms, 196 k-points, bands at 98 k-points): 17 s on 16 vCPUs (Intel Xeon).", "r²SCAN single point with density of states (12 atoms, 108 k-points, 864-point k-mesh for the density of states): 13 s on 16 vCPUs (Intel Xeon).", "r²SCAN+SOC single point with density of states (12 atoms, 108 k-points, 864-point k-mesh for the density of states): 46 s on 16 vCPUs (Intel Xeon).", "Together these used 88 vCPU-minutes."]}}